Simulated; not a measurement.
{"formula": "Cu2CoB2O6", "space_group": "P2_1/c", "property": "magnetic ground state among collinear orders", "method": {"name": "r²SCAN+U (U = 2.3 eV on Co)", "program": "dft", "known_error": "On oxides and halides with a U in our tests, it told rightly whether a magnet has a net moment or is an antiferromagnet in 158 of 184, missed measured ordered moments by 0.3 μB on average, and gave an order to 10 of 11 that really have none. Its competing phases and elements may have used one too. Put on one zero, their energies agreed within 0.13 meV per atom in nine of ten, but about one magnetic run in fifty ended in another state."}, "notes": ["The moments are spins alone, and a site's is that within a sphere whose radius is about 0.4 of its atom's shortest bond.", "A label such as Cu1 counts that element's sites, in the structure's order.", "r²SCAN binds monovalent Cu in oxides too weakly against divalent Cu and the metal, by about 0.1 eV for each Cu atom in our test against measurement. So it makes Cu₂O unstable against CuO and Cu, though the real one is stable."], "caution": "Some of these results are doubtful; see the notes after them.", "structure": {"cell": {"a": 3.243, "b": 14.854, "c": 9.137, "beta": 93.91}, "sites": [["Cu", "4e", 0.1647, 0.2414, 0.1227], ["Cu", "4e", 0.1836, 0.0438, 0.6382], ["Co", "4e", 0.3213, 0.6365, 0.6257], ["B", "4e", 0.3093, 0.652, 0.0957], ["B", "4e", 0.3681, 0.0806, 0.1638], ["O", "4e", 0.1597, 0.1559, 0.7388], ["O", "4e", 0.1917, 0.117, 0.0374], ["O", "4e", 0.1737, 0.5727, 0.0376], ["O", "4e", 0.2657, 0.7329, 0.0292], ["O", "4e", 0.4258, 0.5054, 0.7008], ["O", "4e", 0.489, 0.1522, 0.2627]], "relaxed_in": "r²SCAN+U (U = 2.3 eV on Co)", "starting_structure": "a measured one from the Crystallography Open Database"}, "values": {"magnetic_order": "antiferromagnetic", "kind_of_order_is_decided_in_this_method": true, "net_moment_μB_per_formula_unit": 0.0, "site_moments_μB": {"Cu1": [0.66, -0.66], "Cu2": [0.67, -0.67], "Co": [2.63, -2.63], "O1": [0.28, -0.28], "O2": [0.08, -0.08], "O4": [0.08, -0.08], "O5": [0.07, -0.07], "O6": [0.04, -0.04]}, "list_of_orders": [{"order": "spins opposed in none of the Co–Cu2 pairs at 2.95 Å, all of the Cu2–Cu2 pairs at 2.99 Å and half of the Co–Cu1 pairs at 3.10 Å", "energy_meV_per_magnetic_atom": -8.2}, {"order": "the ground state's order (spins opposed in none of the Co–Cu2 pairs at 2.95 Å, all of the Cu2–Cu2 pairs at 2.99 Å and none of the Co–Cu1 pairs at 3.10 Å)", "energy_meV_per_magnetic_atom": -8.1}, {"order": "spins opposed in half of the Co–Cu2 pairs at 2.95 Å, all of the Cu2–Cu2 pairs at 2.99 Å and half of the Co–Cu1 pairs at 3.10 Å", "energy_meV_per_magnetic_atom": -7.5}, {"order": "spins opposed in all of the Co–Cu2 pairs at 2.95 Å, all of the Cu2–Cu2 pairs at 2.99 Å and half of the Co–Cu1 pairs at 3.10 Å", "energy_meV_per_magnetic_atom": -4.5}, {"order": "parallel spins", "energy_meV_per_magnetic_atom": 0}, {"order": "Co opposed to Cu (spins opposed in all of the Co–Cu2 pairs at 2.95 Å, none of the Cu2–Cu2 pairs at 2.99 Å and all of the Co–Cu1 pairs at 3.10 Å)", "energy_meV_per_magnetic_atom": 0.8}]}, "ground_state": {"method": "r²SCAN+U", "program": "dft", "energy_above_hull_meV_per_atom": 47}, "notes_on_the_results": {"notes": ["By their coarse meshes of k-points, the list's energies can be several meV off.", "Spins are parallel out to 2.94 Å, and opposed in all of the Cu2–Cu2 pairs at 3.01 Å and in none of the Co–Cu1 pairs at 3.09 Å.", "No state is clearly lower than this one, of those found from 29 collinear starts. The list's distances and energies, per Cu or Co atom, are from rougher runs with fewer k-points, on the structure relaxed from parallel spins. With the two compared states relaxed and with the full k-points, this state lies 8.5 meV per Cu or Co atom below parallel spins. The list leaves out further states, from −6.9 up.", "The electrons with a U may settle in several states, and this is the lowest that a search found in this cell.", "The crystal has moments on Cu, which has no U, and in our tests on such compounds the gap in r²SCAN+U was typically a third of HSE06's."]}}